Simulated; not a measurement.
{"material": "amorphous Al₅₅Mg₂₁Si₁₈Ca₆ oxide", "family": "silicate glasses and oxynitrides", "design": {"base": "Al", "second": "Si", "second_percent": 18, "third": "Ca", "third_percent": 6, "fourth": "Mg", "fourth_percent": 21, "nitrogen": 0}, "nominal_atomic_percent": {"Al": 22.4, "Ca": 2.44, "Mg": 8.55, "O": 59.27, "Si": 7.33}, "method": "One cell of this glass, which learned potentials quenched from the melt and DFT then relaxed. One cell's values scatter about the glass's. Springs kept the hot anions from pairing. So fast a quench leaves more disorder than a real glass has, and the composition may really crystallise or unmix. VASP then calculated the cells in r²SCAN+rVV10 at one k-point, without spin. A cell counts as relaxed if no force is over 0.15 eV/Å. A learned potential proposes how the ions follow a strain or a field, and directions in which it slides are pinned. That can leave one cell's modulus a fifth too high. The moduli are Voigt's averages, an upper bound. Neighbours are counted within 1.32 times the cation's usual distance to its three nearest anions, and their means are over the cations. The mean bond length averages each kind of bond's median. The formation energy is from the elements' crystals and molecules, whose runs had their own cutoff and k-meshes, with no correction. The electrons' responses are plain r²SCAN's. The spectrum is of independent electrons on a finer mesh, with the empty bands raised by HSE06's shift. Tauc's line is fitted where α is 30,000 to 200,000 per cm, and no gap is given where it ends well below the cells' lowest transitions. The index is at 633 nm, from ε∞ in a finite field, with that spectrum's dispersion.", "check_against_measurements": {"summary": "Against measurements on dense films and bulk glasses of oxides and oxynitrides, this method's mean error, and its root-mean-square error in a change, were: density 1% low and 5% (45 cases); Young's modulus 18% low and 21% (29 cases); index 1% high and 3% (34 cases); dielectric constant κ 3% low and 37% (76 cases); Tauc gap 13% low and 23% (31 cases, and 1 with no value). Over amorphous materials of all sorts, they were 1% high and 2% for 50 bond lengths, and 1% high and 13% for 53 coordination numbers. No formation energy or thermal conductivity was compared.", "properties": {"density": {"bar": "met", "least_change_taken_as_resolved": "12%"}, "Young's modulus": {"bar": "missed, with an error in a change of 21% (23% among films), against a bar of 11% and 64% for predicting no change", "least_change_taken_as_resolved": "26%"}, "refractive index": {"bar": "missed, with an error in a change of 4.1% among films, against a bar of 3.5% and 19% for predicting no change", "least_change_taken_as_resolved": "7%"}, "dielectric constant κ": {"bar": "missed, with an error in a change of 37% (45% among films), against a bar of 15% and 90% for predicting no change", "least_change_taken_as_resolved": "45%"}, "Tauc gap": {"bar": "missed, with an error in a change of 23%, against a bar of 9% and 39% for predicting no change", "least_change_taken_as_resolved": "26%"}, "mean bond length": {"bar": "missed, with an error in a change of 2.7% among films, against a bar of 2% and 22% for predicting no change", "least_change_taken_as_resolved": "4%"}, "mean coordination number": {"bar": "missed, with an error in a change of 13% (15% among films), against a bar of 10% and 69% for predicting no change", "least_change_taken_as_resolved": "17%"}}}, "atoms_in_the_cell": {"Al": 22, "Ca": 2, "Mg": 8, "O": 59, "Si": 8}, "density_g_per_cm3": 2.918, "youngs_modulus_gpa": 117.752, "mean_coordination": 4.425, "mean_bond_length_angstrom": 1.855, "formation_energy_ev_per_atom": -3.146, "static_dielectric_constant": 7.493, "refractive_index": 1.631, "tauc_gap_ev": 5.769, "bulk_modulus_gpa": 89.36, "shear_modulus_gpa": 45.983, "electronic_dielectric_constant": 2.622, "hse06_gap_between_levels_at_gamma_ev": 5.321, "failures": [], "structure_from_the_learned_potential": {"cubic_cell_side_angstrom": 10.528, "positions_angstrom": {"Al": [[2.265, 1.955, 2.942], [0.74, 3.471, 8.655], [0.69, 5.961, 4.974], [5.471, 4.609, 0.242], [2.434, 9.236, 3.498], [7.028, 2.022, 9.62], [2.324, 5.995, 7.66], [6.047, 8.757, 7.187], [4.058, 6.33, 2.652], [4.139, 10.263, 5.864], [7.523, 10.172, 5.625], [7.94, 9.963, 9.058], [9.723, 2.988, 5.816], [6.206, 6.984, 4.734], [3.94, 5.138, 5.639], [1.145, 6.909, 1.934], [8.726, 5.846, 5.898], [5.612, 2.295, 6.706], [10.214, 0.981, 10.144], [0.447, 6.506, 9.872], [8.134, 3.839, 8.019], [5.331, 1.983, 1.761]], "Ca": [[10.05, 0.173, 3.404], [5.998, 9.374, 3.031]], "Mg": [[10.027, 3.34, 1.616], [4.494, 3.245, 3.965], [8.891, 6.525, 2.901], [2.473, 4.091, 0.976], [2.689, 1.028, 8.433], [6.572, 7.613, 10.243], [3.507, 8.519, 9.05], [5.466, 6.066, 7.863]], "O": [[6.488, 7.61, 8.362], [0.14, 2.683, 10.193], [8.618, 8.525, 2.555], [5.601, 0.782, 5.805], [0.314, 1.738, 5.274], [3.951, 9.544, 4.281], [3.634, 6.748, 8.45], [7.779, 6.251, 4.5], [5.228, 0.287, 1.468], [0.894, 0.184, 9.057], [3.558, 10.478, 9.784], [3.777, 2.541, 2.222], [5.098, 4.499, 9.062], [5.113, 3.658, 5.726], [7.538, 0.382, 3.982], [7.3, 10.025, 7.386], [8.899, 2.157, 2.687], [2.646, 3.411, 9.589], [4.203, 5.229, 1.242], [6.238, 0.337, 9.646], [3.309, 4.529, 7.254], [1.256, 3.131, 2.222], [2.17, 6.104, 5.864], [1.303, 7.982, 9.164], [6.528, 8.648, 5.392], [0.919, 8.837, 4.359], [6.246, 2.517, 3.176], [4.988, 8.605, 0.087], [7.741, 5.281, 7.184], [8.904, 4.965, 1.595], [8.06, 3.774, 9.802], [6.798, 5.778, 0.305], [9.246, 9.69, 5.455], [3.752, 5.101, 3.882], [1.626, 2.539, 7.367], [4.39, 9.257, 7.284], [9.247, 6.117, 9.755], [8.554, 1.056, 9.561], [9.439, 9.094, 8.669], [2.697, 2.453, 4.655], [2.645, 0.53, 6.379], [0.934, 5.304, 8.521], [7.929, 8.936, 0.107], [5.946, 2.845, 0.376], [0.893, 9.108, 6.929], [8.119, 2.597, 5.208], [9.712, 3.23, 7.584], [10.035, 4.68, 5.375], [5.513, 7.179, 3.131], [0.316, 6.273, 3.316], [1.396, 5.751, 0.661], [4.322, 2.184, 7.979], [5.147, 6.383, 5.963], [9.959, 10.388, 1.021], [1.852, 0.262, 2.871], [10.45, 7.794, 0.93], [10.049, 7.131, 5.846], [2.68, 7.631, 2.53], [6.915, 2.564, 7.897]], "Si": [[10.5, 8.725, 5.667], [1.828, 1.841, 5.897], [9.231, 8.914, 1.106], [4.975, 10.213, 10.483], [8.328, 5.171, 0.112], [0.467, 9.224, 8.49], [7.702, 2.009, 3.742], [3.826, 3.628, 8.504]]}}, "structure_relaxed_by_dft": {"cubic_cell_side_angstrom": 10.504, "positions_angstrom": {"Al": [[2.256, 1.962, 2.944], [0.734, 3.462, 8.638], [0.688, 5.955, 4.968], [5.453, 4.589, 0.239], [2.431, 9.217, 3.483], [7.012, 2.003, 9.6], [2.321, 5.997, 7.658], [6.045, 8.73, 7.164], [4.043, 6.322, 2.638], [4.139, 10.23, 5.842], [7.49, 10.175, 5.604], [7.916, 9.931, 9.033], [9.702, 2.976, 5.801], [6.187, 6.966, 4.72], [3.921, 5.135, 5.634], [1.134, 6.895, 1.93], [8.704, 5.839, 5.899], [5.604, 2.288, 6.685], [10.198, 0.979, 10.129], [0.44, 6.491, 9.851], [8.111, 3.823, 8.003], [5.317, 1.981, 1.757]], "Ca": [[10.026, 0.18, 3.393], [6.019, 9.335, 2.994]], "Mg": [[10.006, 3.34, 1.609], [4.487, 3.262, 3.952], [8.859, 6.497, 2.902], [2.457, 4.073, 0.975], [2.686, 1.016, 8.412], [6.565, 7.59, 10.228], [3.514, 8.492, 9.029], [5.48, 6.042, 7.846]], "O": [[6.492, 7.596, 8.347], [0.143, 2.682, 10.176], [8.592, 8.49, 2.552], [5.602, 0.776, 5.778], [0.316, 1.731, 5.252], [3.952, 9.509, 4.264], [3.649, 6.721, 8.448], [7.757, 6.227, 4.499], [5.219, 0.286, 1.474], [0.893, 0.178, 9.043], [3.542, 10.445, 9.765], [3.766, 2.541, 2.215], [5.096, 4.477, 9.036], [5.102, 3.658, 5.717], [7.516, 0.387, 3.95], [7.284, 10.007, 7.364], [8.885, 2.164, 2.678], [2.644, 3.39, 9.577], [4.187, 5.213, 1.238], [6.22, 0.322, 9.619], [3.291, 4.52, 7.239], [1.247, 3.145, 2.241], [2.164, 6.11, 5.862], [1.304, 7.945, 9.118], [6.518, 8.628, 5.374], [0.914, 8.823, 4.338], [6.231, 2.538, 3.161], [4.981, 8.575, 0.105], [7.712, 5.273, 7.183], [8.884, 4.958, 1.596], [8.048, 3.758, 9.783], [6.776, 5.757, 0.303], [9.212, 9.685, 5.432], [3.732, 5.104, 3.876], [1.622, 2.528, 7.355], [4.391, 9.232, 7.266], [9.216, 6.119, 9.731], [8.538, 1.044, 9.546], [9.412, 9.056, 8.652], [2.7, 2.461, 4.65], [2.648, 0.521, 6.356], [0.934, 5.286, 8.51], [7.904, 8.922, 0.11], [5.936, 2.829, 0.368], [0.886, 9.105, 6.904], [8.092, 2.592, 5.201], [9.688, 3.216, 7.568], [10.013, 4.671, 5.372], [5.507, 7.154, 3.114], [0.307, 6.263, 3.312], [1.381, 5.728, 0.664], [4.311, 2.169, 7.951], [5.132, 6.378, 5.957], [9.937, 10.369, 1.028], [1.853, 0.27, 2.868], [10.436, 7.783, 0.916], [10.019, 7.122, 5.836], [2.672, 7.617, 2.519], [6.9, 2.547, 7.88]], "Si": [[10.466, 8.718, 5.646], [1.829, 1.834, 5.885], [9.21, 8.894, 1.103], [4.961, 10.185, 10.468], [8.306, 5.16, 0.11], [0.462, 9.198, 8.466], [7.68, 2.014, 3.727], [3.815, 3.613, 8.482]]}}, "run_times": ["melt and quench on the learned potential PET-MAD-S 1.6 (with VASP's single points, to correct its pressure), 6 runs (96 to 100 atoms): 5,513 to 8,410 s each on 4 vCPUs (AMD EPYC).", "r²SCAN+rVV10 relaxation in VASP, 6 runs (96 to 100 atoms): 219 to 503 s each on 16 vCPUs (AMD EPYC, Intel Xeon).", "r²SCAN response to a field in VASP, 4 runs (98 to 100 atoms): 443 to 1,560 s each on 16 vCPUs (AMD EPYC, Intel Xeon).", "r²SCAN+rVV10 force constants in VASP, 4 runs (98 to 100 atoms): 404 to 913 s each on 16 vCPUs (AMD EPYC, Intel Xeon).", "r²SCAN+rVV10 elastic constants in VASP, 6 runs (96 to 100 atoms): 711 to 1,433 s each on 16 vCPUs (AMD EPYC, Intel Xeon).", "HSE06 levels in VASP, 4 runs (98 to 100 atoms): 117 to 207 s each on 16 vCPUs (AMD EPYC).", "r²SCAN optical spectrum in VASP, 4 runs (98 to 100 atoms): 479 to 737 s each on 16 vCPUs (AMD EPYC)."]}